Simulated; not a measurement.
{"formula": "CaSbO2I", "space_group": "P2_1/m", "property": "Bader charges", "method": {"name": "r²SCAN, with Bader's analysis of the density", "program": "our DFT code", "known_error": "In our tests on over 100 crystals, our DFT code's and VASP's mean charges of an element differed by 0.01 e in the median, and by about 0.3 e at most, in perchlorates, where our DFT code's match a calculation with all the electrons."}, "notes": ["Sites are numbered by element in the order of the structure's list, and are given only where an element's atoms differ by 0.05 e or more.", "A Bader charge is not an oxidation state: in a salt it's usually smaller, and in an alloy it also counts how the atoms share the space.", "Our own script averages the atoms' charges, and gives any maximum of the density on a bond between two like atoms of a non-metal or metalloid to those atoms.", "The values leave out spin–orbit coupling.", "The remaining notes are on the crystal's structure and ground state.", "The gap in r²SCAN is typically 20 to 30% too narrow, by our tests.", "With spin–orbit coupling a gap in r²SCAN is usually too narrow, so it needn't be nearer the real one than the gap without."], "caution": "The crystal's structure or ground state is in some doubt; see the notes after the results.", "values": {"mean_charges_e": {"Ca": 1.59, "Sb": 1.87, "O": -1.36, "I": -0.74}, "charges_of_unlike_sites_e": {"O1": -1.33, "O2": -1.4}, "mean_basin_volumes_Å3": {"Ca": 13.2, "Sb": 20.6, "O": 15.3, "I": 46.7}}, "structure": {"cell": {"a": 7.303, "b": 4.116, "c": 7.626, "beta": 104.12}, "sites": [["Ca", "2e", 0.1588, 0.25, 0.4207], ["Sb", "2e", 0.1417, 0.25, 0.9054], ["O", "2e", 0.9728, 0.25, 0.0915], ["O", "2e", 0.9869, 0.25, 0.6527], ["I", "2e", 0.5607, 0.25, 0.2955]], "relaxed_in": "r²SCAN", "starting_structure": "a calculated one from the Alexandria database"}, "ground_state": {"method": "r²SCAN", "program": "our DFT code", "energy_above_hull_meV_per_atom": 14, "magnetic_order": "none"}, "notes_on_the_results": {"notes": ["The remaining notes are on the crystal's structure and ground state.", "The crystal lies 14 meV per atom above another structure of this formula, one from OQMD in space group Cmcm."]}, "run_times": {"this_property": ["Our DFT code, r²SCAN single point with Bader charges (10 atoms, 168 k-points): 33 s on 4 vCPUs (Intel Xeon)."]}}